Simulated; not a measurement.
{"formula": "Ca2LaZn6", "space_group": "P6/mmm", "property": "electric field gradients and quadrupole couplings", "method": {"name": "r²SCAN", "program": "dft", "known_error": "In our tests on 74 crystals, 83 quadrupole couplings of various elements lay typically 10% from the measured ones, and within 25% four times in five, though small ones can be far off."}, "notes": ["The gradients are for atoms at rest. Vzz is the tensor's principal value of largest size. A coupling is the size of eQVzz/h, for the isotope's tabulated quadrupole moment Q (Stone, IAEA, INDC(NDS)-0833, 2021)."], "caution": "Some of these results are doubtful; see the notes after them.", "values": {"sites": {"Ca": {"Vzz_1e21_V_per_m2": -0.46, "asymmetry": 0.0, "isotope": "43Ca", "quadrupole_coupling_size_MHz": 0.453, "highest_NQR_line_MHz": 0.097}, "La": {"Vzz_1e21_V_per_m2": -7.27, "asymmetry": 0.0, "Vzz_axis": "along c", "isotope": "139La", "quadrupole_coupling_size_MHz": 36.2, "highest_NQR_line_MHz": 7.76}, "Zn": {"Vzz_1e21_V_per_m2": 7.4, "asymmetry": 0.21, "isotope": "67Zn", "quadrupole_coupling_size_MHz": 21.8, "highest_NQR_line_MHz": 6.49}}}, "structure": {"cell": {"a": 7.712, "c": 3.873}, "sites": [["Ca", "2c", "1/3", "2/3", 0], ["La", "1a", 0, 0, 0], ["Zn", "6k", 0.337, 0, 0.5]], "relaxed_in": "r²SCAN", "starting_structure": "a calculated one from the Alexandria database"}, "ground_state": {"method": "r²SCAN", "program": "dft", "energy_above_hull_meV_per_atom": 28, "magnetic_order": "none"}, "notes_on_the_results": {"notes": ["At Ca and Zn, a coarser mesh of k-points may change the gradient by up to a quarter, or by 0.04 × 10²¹ V/m² where it is small."]}, "run_times": {"this_property": ["r²SCAN single point with electric field gradients (9 atoms, 2,541 k-points): 16 s on 16 vCPUs (AMD EPYC).", "r²SCAN single point with electric field gradients (9 atoms, 1,377 k-points): 26 s on 4 vCPUs (AMD EPYC).", "Together these used 6.0 vCPU-minutes."]}}